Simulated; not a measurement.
{"subject": "ZnSe with Br on 1.56% of the Se sites (3.4×10²⁰ cm⁻³)", "series": ["Dopants on 1.56% of the Se sites of ZnSe (3.4×10²⁰ cm⁻³)", "Br on Se in ZnSe"], "host": {"name": "ZnSe", "space_group": "F-43m", "conventional_vectors_ang": {"a": [5.667, 0.0, 0.0], "b": [0.0, 5.667, 0.0], "c": [0.0, 0.0, 5.667]}, "about": "Its lattice was relaxed beforehand in our DFT code, with r²SCAN.", "conduction_edge_at": "Γ", "valence_edge_at": "Γ"}, "cell": {"about": "One neutral dopant in a periodic cell with the undoped lattice, so the dopants form an ordered array, all of them substitutional, with no pairs, clusters or compensating defects. It doesn't show whether so much can be dissolved, or how much of it would be active in a real sample. In particular, one neutral dopant can't form a negative DX centre by taking another's electron.", "formula": "Zn64Se63Br", "nearest_dopants_apart_ang": 16.0, "vectors_ang": [[0.0, 11.333, 11.333], [11.333, 0.0, 11.333], [11.333, 11.333, 0.0]]}, "structure": {"method": "r²SCAN in VASP 6.6.1 (our patched build), on a k-mesh of 3×3×3, through Γ, with our own optimiser. PBEsol first relaxed 6 starts with no symmetry in a cell of 64 atoms: the dopant on its site, with its neighbours moved out or in, with a bond broken in either of two ways, and shaken. r²SCAN then relaxed the lowest few there, each with the symmetry that it nearly had, and the best once more with no symmetry and a bond stretched. The lowest, and up to three others that might be lower at this concentration, were then relaxed in this cell. A form with less symmetry is taken only if it's lower by about 0.03 eV. In r²SCAN, a dopant whose valence differs from the replaced atom's began with a moment, and unless one is given lost it, or was lower without it. A hybrid's own relaxation, which wasn't run, might trap a carrier that this leaves free.", "site": "Se site, beside 4 Zn", "point_group": "-43m", "keeps_the_site's_symmetry": true, "dopant's_move_ang": 0.0, "bonds_ang": ["Zn 2.687", "Zn 2.687", "Zn 2.687", "Zn 2.687"], "the_replaced_atom's_bonds_ang": ["Zn 2.454", "Zn 2.454", "Zn 2.454", "Zn 2.454"], "atoms_near_the_dopant_ang": ["Br 0.000 0.000 0.000", "Zn 1.551 1.551 -1.551", "Zn -1.551 -1.551 -1.551", "Zn 1.551 -1.551 1.551", "Zn -1.551 1.551 1.551", "Se 2.843 2.843 0.019", "Se -2.843 -2.843 0.019", "Se 2.843 0.019 2.843", "Se -0.019 -2.843 2.843", "Se -2.843 0.019 -2.843", "Se -0.019 2.843 -2.843", "Se 0.019 2.843 2.843", "Se -2.843 -0.019 2.843", "Se -2.843 2.843 -0.019", "Se 0.019 -2.843 -2.843", "Se 2.843 -0.019 -2.843", "Se 2.843 -2.843 -0.019"]}, "lattice_strain": {"method": "r²SCAN in VASP 6.6.1 (our patched build): the doped cell's stress, less the undoped cell's and corrected for the plane waves' cutoff and the forces left on its atoms, over the host's stiffness. This is the strain that would free the cell, to first order, averaged over the dopant's orientations. It includes the free carriers' own effect. The bands below are at the undoped lattice, and the gap's further change is the undoped host's under this strain, in r²SCAN.", "known_error": "Against measured lattices, for 17 dopants in Si, Ge, diamond, GaAs, GaSb and two oxides, the median error in the strain over the dopants' density was 0.25 Å³, or 9%, with every sign right, which passed our check. In those oxides, Nb's in SrTiO₃ was 1% too large, and Sn's in In₂O₃ 37% too small. It has no layered host.", "mean_linear_strain_percent": 0.224, "linear_strain_over_the_dopants'_density_ang3": 6.53, "gap's_further_change_eV": -0.029}, "bands": {"method": "Each method is a self-consistent run in VASP 6.6.1 (our patched build) on the structure above, with a Gaussian smearing of 0.08 eV and no spin–orbit coupling. Our own script unfolds its orbitals by projecting them on the host's Bloch states. A doped cell's band edge is where most of the weight of the host's edge state has gone, so the dopant's own states may lie in the gap beyond it. Where the dopant splits degenerate states, an edge or valley is the mean of those that fold onto one k-point of the cell. Changes are from the same cell with no dopant, and an edge's own shift is against the mean potential at the cores of the host's atoms beyond the dopant's neighbours. A share on an atom is that of the weight within all the atoms' spheres. Carriers count as free where over half of their orbital (or 35%, if that gives a whole number of them) lies on the host's few states nearest the edge, or nearly all on its nearest dozen, and the edge itself holds some. Two filled orbitals that share one such state evenly count as one. The plane waves reach 430 eV, with the PAW files Br_GW, Se_GW and Zn_GW. The undoped host's Fermi surface for that many carriers comes from fine k-meshes of its primitive cell, in the same method, at 0 K, and gives the rigid bands' values. The unfolded band's shift and slope at one pair of k-points then give the values with the dopant, and those with the same carriers in a uniform background in its place. Those points lie away from the array's Bragg planes, on HSE06's surface for the nearest of 0.5, 1, 2 or 3 carriers in the cell. An ordered array also slows an orbital just by mixing in the host's states that it folds nearby, as a random alloy wouldn't. So the slope is divided by that which the same mixture of up to 14 of the nearest would have in the rigid bands. The Fermi level and the edges keep the array's repulsion between those states, except among nearly level ones, whose mean is taken. The optical mass is ne²/ε₀ωp², with ωp unscreened, so a measured plasma edge lies lower by about √ε∞. It has no enhancement by phonons. None of these functionals has the carriers' dynamical screening, which narrows a real doped crystal's gap, and only the hybrid has part of their exchange. The absorption edge is the lowest vertical transition that the carriers don't block, whether or not it's allowed, with no excitons or band tails. The band that holds no carriers is taken to shift as its edge does. The array folds host states near the conduction edge onto each other, and the dopant's self-consistent potential mixes them. The scattering potential is the root-mean-square matrix element between those that first become nearly level, about 0.94 eV from the edge and 0.48 Å⁻¹ apart, times the cell's volume. Where a second band is nearly level at the same wavevector, the mean includes the element with it too, which may be zero by symmetry. In the Born approximation the rate of scattering between them goes as its square. It isn't a mobility, and says nothing of scattering between other states. It's left out where the dopant mixes them strongly with further levels.", "known_error": "The masses missed our check against measured plasma energies: for 10 pairs of host and dopant, HSE06's median error was 32%, and the meta-GGAs' 19 to 34%. In HSE06, Mo in In₂O₃ got no mass, and counts as a miss. P in Ge was within 1%, Sn in In₂O₃ about 10% too light, C in GaAs 45% too heavy, and Nb in SrTiO₃ 65% too light. Two labs' masses for Al in ZnO themselves differ by a factor of 1.8. The rise of the absorption edge, or of the Fermi level over the valence edge, missed our check: for 10 donors in oxides and GaN, HSE06's was always above the measured one, by a median of 0.24 eV, or 82%, and the meta-GGAs' by 0.23 to 0.29 eV. It had the right order in 39 of the 41 pairs of one lab's samples that differ by over 0.05 eV. The gap's narrowing by carriers missed our check: for Si in β-Ga₂O₃ and Zn in GaAs, HSE06 gave only about 12% of that inferred from measurements, and the meta-GGAs about 5%. In our tests on F in ZnO and Al in Si, a cutoff of 620 eV with finer grids moved the meta-GGAs' change of gap, Fermi level and mass by at most 1%. For Al in 54 atoms of Si, a finer k-mesh moved HSE06's by 3%, 1% and under 1%. The array's shape matters. For 147 dopants in two shapes of cell, scaled to one concentration, r²SCAN's change of gap differed by a median of 0.012 eV (28% of it), and for one in ten by over 0.04 eV, or more than its own size. Between two shapes of cell, for 120 donors and acceptors in r²SCAN, the dopant's effect on the Fermi level differed by a median of 0.006 eV (2% of its depth), and for one in ten by over 0.04 eV (9%). Its effect on the mass differed by under 4% of the mass for nine in ten.", "r²SCAN, a meta-GGA": {"k_mesh": "3×3×3, through Γ", "spin": "It was run without spin.", "outcome": "Each dopant gives 1 free electron to the host's conduction band, or 3.4×10²⁰ cm⁻³.", "undoped_gap_eV": 1.85, "gap_change_eV": -0.014, "conduction_edge": {"shift_eV": -0.04, "weight_kept_percent": 99, "on_the_dopant_percent": 0.6}, "valence_edge": {"shift_eV": -0.025, "weight_kept_percent": 97, "on_the_dopant_percent": 0.3}, "free_electrons": {"with_the_dopant": {"fermi_level_above_the_conduction_edge_eV": 0.866, "fermi_level_above_the_valence_edge_eV": 2.702, "absorption_edge's_rise_eV": 0.911, "optical_mass_in_electron_masses": 0.302, "unscreened_plasma_energy_eV": 1.25}, "undoped_in_a_uniform_background": {"gap_change_eV": -0.008, "fermi_level_above_the_conduction_edge_eV": 0.878, "absorption_edge's_rise_eV": 0.93, "optical_mass_in_electron_masses": 0.299, "unscreened_plasma_energy_eV": 1.26}, "undoped_with_rigid_bands": {"fermi_level_above_the_conduction_edge_eV": 0.876, "absorption_edge's_rise_eV": 0.936, "optical_mass_in_electron_masses": 0.299, "unscreened_plasma_energy_eV": 1.26, "states_at_the_fermi_level_per_eV_cm3": 8.8e+20}, "rigid_bands'_change_with_spin_orbit_coupling": {"fermi_level's_depth_eV": 0.003, "optical_mass_percent": 0}}, "band_at_the_fermi_surface": {"slope_over_the_undoped_band's": 0.99, "with_only_the_seven_nearest_put_down_to_the_array": 0.99, "with_the_array's_own_slowing": 0.98, "weight_kept_percent": 98, "on_the_dopant_percent": 1.1, "mostly_in_its_shell": "s", "on_the_replaced_atom_when_undoped_percent": 0.9}, "scattering_potential_for_electrons_eV_ang3": 61.0}, "TASK, a meta-GGA made for band gaps": {"k_mesh": "3×3×3, through Γ", "spin": "It was run without spin.", "outcome": "Each dopant gives 1 free electron to the host's conduction band, or 3.4×10²⁰ cm⁻³.", "undoped_gap_eV": 2.81, "gap_change_eV": -0.028, "conduction_edge": {"shift_eV": -0.056, "weight_kept_percent": 99, "on_the_dopant_percent": 0.6}, "valence_edge": {"shift_eV": -0.028, "weight_kept_percent": 97, "on_the_dopant_percent": 0.2}, "free_electrons": {"with_the_dopant": {"fermi_level_above_the_conduction_edge_eV": 0.758, "fermi_level_above_the_valence_edge_eV": 3.54, "absorption_edge's_rise_eV": 0.792, "optical_mass_in_electron_masses": 0.323, "unscreened_plasma_energy_eV": 1.21}, "undoped_in_a_uniform_background": {"gap_change_eV": -0.018, "fermi_level_above_the_conduction_edge_eV": 0.77, "absorption_edge's_rise_eV": 0.814, "optical_mass_in_electron_masses": 0.319, "unscreened_plasma_energy_eV": 1.22}, "undoped_with_rigid_bands": {"fermi_level_above_the_conduction_edge_eV": 0.766, "absorption_edge's_rise_eV": 0.828, "optical_mass_in_electron_masses": 0.32, "unscreened_plasma_energy_eV": 1.22, "states_at_the_fermi_level_per_eV_cm3": 9.4e+20}}, "band_at_the_fermi_surface": {"slope_over_the_undoped_band's": 0.99, "with_only_the_seven_nearest_put_down_to_the_array": 0.99, "with_the_array's_own_slowing": 0.98, "weight_kept_percent": 98, "on_the_dopant_percent": 1.0, "mostly_in_its_shell": "s", "on_the_replaced_atom_when_undoped_percent": 0.8}, "scattering_potential_for_electrons_eV_ang3": 70.0}, "LAK, a meta-GGA made for gaps and bonding": {"k_mesh": "3×3×3, through Γ", "spin": "It was run without spin.", "outcome": "Each dopant gives 1 free electron to the host's conduction band, or 3.4×10²⁰ cm⁻³.", "undoped_gap_eV": 2.322, "gap_change_eV": -0.017, "conduction_edge": {"shift_eV": -0.042, "weight_kept_percent": 99, "on_the_dopant_percent": 0.7}, "valence_edge": {"shift_eV": -0.025, "weight_kept_percent": 97, "on_the_dopant_percent": 0.2}, "free_electrons": {"with_the_dopant": {"fermi_level_above_the_conduction_edge_eV": 0.789, "fermi_level_above_the_valence_edge_eV": 3.095, "absorption_edge's_rise_eV": 0.832, "optical_mass_in_electron_masses": 0.315, "unscreened_plasma_energy_eV": 1.23}, "undoped_in_a_uniform_background": {"gap_change_eV": -0.003, "fermi_level_above_the_conduction_edge_eV": 0.803, "absorption_edge's_rise_eV": 0.86, "optical_mass_in_electron_masses": 0.311, "unscreened_plasma_energy_eV": 1.23}, "undoped_with_rigid_bands": {"fermi_level_above_the_conduction_edge_eV": 0.802, "absorption_edge's_rise_eV": 0.862, "optical_mass_in_electron_masses": 0.311, "unscreened_plasma_energy_eV": 1.23, "states_at_the_fermi_level_per_eV_cm3": 9.2e+20}}, "band_at_the_fermi_surface": {"slope_over_the_undoped_band's": 0.99, "with_only_the_seven_nearest_put_down_to_the_array": 0.98, "with_the_array's_own_slowing": 0.98, "weight_kept_percent": 97, "on_the_dopant_percent": 1.3, "mostly_in_its_shell": "s", "on_the_replaced_atom_when_undoped_percent": 0.9}, "scattering_potential_for_electrons_eV_ang3": 85.0}, "no_result": {"HSE06": "It wasn't run in this cell."}, "agreement": "The methods agree on the number of free carriers. At the undoped lattice the gap narrows in r²SCAN, TASK and LAK. Against the rigid bands', the optical mass changes by no more than 8% in r²SCAN, TASK and LAK."}, "run_times": ["PBEsol relaxation of a doped cell in VASP, 6 runs (64 atoms): 318 to 793 s each on 8 vCPUs (AMD EPYC, Intel Xeon).", "r²SCAN relaxation of a doped cell in VASP, 3 runs (64 to 128 atoms): 1,342 to 5,788 s each on 32 vCPUs (AMD EPYC, Intel Xeon).", "r²SCAN bands of the doped cell in VASP (128 atoms): 2,279 s on 32 vCPUs (AMD EPYC).", "r²SCAN bands of the undoped cell in VASP (128 atoms): 2,901 s on 32 vCPUs (AMD EPYC).", "r²SCAN bands of the undoped cell with carriers in a uniform background in VASP (128 atoms): 3,116 s on 32 vCPUs (AMD EPYC).", "TASK bands of the doped cell in VASP (128 atoms): 3,026 s on 32 vCPUs (Intel Xeon).", "TASK bands of the undoped cell in VASP (128 atoms): 5,448 s on 32 vCPUs (AMD EPYC).", "TASK bands of the undoped cell with carriers in a uniform background in VASP (128 atoms): 2,562 s on 32 vCPUs (AMD EPYC).", "LAK bands of the doped cell in VASP (128 atoms): 1,464 s on 32 vCPUs (AMD EPYC).", "LAK bands of the undoped cell in VASP (128 atoms): 1,600 s on 32 vCPUs (AMD EPYC).", "LAK bands of the undoped cell with carriers in a uniform background in VASP (128 atoms): 2,181 s on 32 vCPUs (Intel Xeon).", "r²SCAN stress of the doped cell in VASP (128 atoms): 3,521 s on 32 vCPUs (Intel Xeon).", "r²SCAN stress of the undoped cell in VASP (128 atoms): 3,725 s on 32 vCPUs (AMD EPYC)."]}